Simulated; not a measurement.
{"formula": "LaInO3", "space_group": "Pnma", "property": "the gap's shift by zero-point motion and by warming, and its slope", "method": {"name": "the gap with temperature, starting from the crystal as relaxed in r²SCAN", "program": "VASP 6.6.1; our DFT code; the learned potential PET-MAD; the learned potential PET-OMat", "settings": {"functional": "r2SCAN"}, "run_in": "r²SCAN", "in_general": "Second-order perturbation theory (Allen, Heine and Cardona, non-adiabatic) shifts the ground state's band edges by PBEsol's or r²SCAN's harmonic phonons, corrected for long polar waves. Thermal expansion comes from a learned potential, which relaxes the crystal itself, and its effect from the ground state's method. Anharmonicity, spin–orbit coupling and excitons are omitted. PBE's zero-point shifts mostly lie within 25% of measured ones (Miglio and others, 2020), and slopes are usually too gentle. A run that names no functional takes r²SCAN where the tool allows that for the crystal, and otherwise PBEsol. In our tests on 15 crystals, r²SCAN's zero-point shifts were 40% over measured ones at the median. PBEsol's shifts are ABINIT's or Quantum ESPRESSO 7.5's, with our own pseudopotentials. r²SCAN's are VASP's, from displaced supercells. Our scripts join the sums and work out α, the expansion, supercells' force constants and, outside ABINIT, the longest waves."}, "structure": {"cell": {"a": 5.95, "b": 8.251, "c": 5.735}, "sites": [["La", "4c", 0.0533, 0.25, 0.4845], ["In", "4a", 0, 0, 0], ["O", "4c", 0.4552, 0.25, 0.6129], ["O", "8d", 0.1983, 0.5597, 0.696]], "relaxed_in": "r²SCAN", "starting_structure": "a measured one from the Crystallography Open Database"}, "values": {"zero-point_shift_of_the_gap_with_r²SCAN's_phonons_in_meV": null, "shift_of_the_gap_at_300_K_from_the_static_crystal's_with_r²SCAN's_phonons_in_meV": null, "change_of_the_gap_with_temperature_near_300_K_with_r²SCAN's_phonons_in_meV/K": null, "change_of_the_gap_with_temperature_near_300_K_at_a_fixed_lattice_with_r²SCAN's_phonons_in_meV/K": null, "zero-point_shift_of_the_gap_at_a_fixed_lattice_with_r²SCAN's_phonons_in_meV": null, "shift_of_the_gap_at_300_K_at_a_fixed_lattice_with_r²SCAN's_phonons_in_meV": null, "band_gap_at_300_K_with_r²SCAN's_phonons_in_eV": null, "Fröhlich_coupling_α_of_the_more_strongly_coupled_carrier_with_r²SCAN's_phonons": null}, "notes_on_the_results": {"notes": ["The gap with temperature, by the non-adiabatic theory of Allen, Heine and Cardona in VASP, with r²SCAN's electrons and harmonic phonons in the ground state's own cell: no result. Its electrons didn't reach self-consistency in r²SCAN."]}, "run_times": {"this_calculation": ["Our DFT code, r²SCAN single point, 8 runs (20 atoms): from 11 s (36 k-points) to 43 s (150 k-points) on 4 vCPUs (Intel Xeon), summing to 5.2 min.", "Our DFT code, r²SCAN DFPT permittivity and Born charges with their ground state (20 atoms, 36 k-points, further k-points of its own for the field's response): 65 s on 4 vCPUs (Intel Xeon).", "The learned potential PET-MAD, relaxation, and quasi-harmonic phonons in supercells (20-atom unit cell): 4.6 min on 4 vCPUs (Intel Xeon).", "Our DFT code, r²SCAN single point with band energies, 7 runs (20 atoms, 36 k-points, bands at 47 k-points): 7 to 15 s each on 16 vCPUs, summing to 74 s.", "The learned potential PET-OMat, relaxation, and quasi-harmonic phonons in supercells (20-atom unit cell): 3.0 min on 4 vCPUs (Intel Xeon)."]}}